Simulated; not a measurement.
{"property": "structure and energy of a dislocation's core", "host": "Nb", "host_structure": "bcc", "dislocation": "⟨100⟩ edge dislocation", "burgers_vector": "⟨100⟩, 3.27 Å long", "line": "⟨011⟩", "glide_plane": "{011}", "series": "The ⟨100⟩ edge dislocation by host and by form, and the dislocations of Nb.", "cell": "A periodic cell of 294 atoms, 4.6 Å long along the line, has two straight dislocations of opposite sign. Each lies 21 Å from the nearest other, and the cell was strained to cancel its mean normal stresses across the line, which leaves shear stresses of up to 0.1 GPa.", "method": "Plane-wave PAW DFT, at 0 K, with no vibrations or spin–orbit coupling. Every run has a cutoff of 330 eV (the middle of its fade, and below the program's default for many elements) and Gaussian smearing of 0.25 eV. PBEsol relaxed the structures, at its own lattice. The values in r²SCAN and RPBE are single points on those, scaled to each one's own volume. Each supercell's energy follows the DFT code's search for lower electronic states, magnetic ones included. Forces are under 0.005 eV/Å on a 1×1×4 k-mesh that is shifted by a quarter step. The final energies are on nine shifted meshes, of 1×1×8 in PBEsol, r²SCAN and RPBE. Their mean stands for one with 3×3 points across the line, and twice as many along it as each has.", "search": "Classical potentials, fitted to other crystals of this sort or to this one, relaxed 120 starts from elasticity, some after heating. DFT relaxed 2 of their lowest results. Only neutral cells of this period were tried.", "definition": "Energies are for each Å of one dislocation, as the mean of the two. The excess is over the same atoms in the perfect crystal, and depends on this cell. The core's energy is that less the array's anisotropic elastic energy, such that a lone dipole of width d along x has 2 E_core + 2 K ln(d/b). So it depends on the choice of b as the core's radius. The excess volume is the cell's over the crystal's for the same atoms, at the crystal's length along the line. It includes the change that would cancel the final meshes' mean normal stresses across the line, by linear elasticity.", "known_errors": "Three cores were compared with electron micrographs, within a check that failed on semiconductors. r²SCAN makes Al's Lomer core compact, as seen. In PBEsol, Ti's prismatic edge is 7% too narrow, and the partials of Al's 60° dislocation are 24% too far apart (18–36% by other fits, with 30% allowed). Energies, bond lengths and all other cores, including every bcc one, are unchecked. In 24 cores of bcc metals, a cell with about a third fewer atoms changed the core's energy by 0.02 eV/Å (4%) on average. Those tests of size had coarser k-meshes. The structure and its widths are from the relaxation's coarse mesh. In 58 tests of r²SCAN, PBEsol and RPBE on small cells, these settings gave forces within 0.5% of those at 600 eV with the default cores.", "excess_energy_eV_per_ang": {"PBEsol": 1.241, "r²SCAN": 1.164, "RPBE": 1.141}, "agreement": "They span 0.100 eV/Å, or 8% of their mean size.", "in_PBEsol": {"core_energy_eV_per_ang": 0.482, "elastic_energy_eV_per_ang": 0.76, "prefactor_K_eV_per_ang": 0.253, "excess_volume_ang3_per_ang": 2.2, "crystal": {"lattice_ang": {"a": 3.273}, "stiffness_GPa": {"C11": 262, "C12": 141, "C44": 14}}}, "structure_in_PBEsol": {"about": "z is along the line, and y normal to {011}. The atoms nearest to a core are given as element, x, y and z in Å from its middle, and Löwdin charge in e (less the cell's mean).", "cell_ang": [[34.42, 0.0, 0.0], [0.08, 32.47, 2.31], [0.0, 0.0, 4.63]], "one of the two cores": {"atoms_unlike_the_crystal's_by_common_neighbour_analysis_in_4.63_ang_of_line": {"other": 7}, "least_and_greatest_Voronoi_volume_percent_over_the_crystal's": [-10.2, 24.0], "atoms": ["Nb -0.07 -0.96 2.33 -0.09", "Nb 1.32 -0.67 0.01 -0.06", "Nb -1.47 -0.62 0.01 -0.05", "Nb -0.11 1.70 2.32 0.08", "Nb 2.02 1.90 0.01 0.02", "Nb 2.77 -0.41 2.33 0.00", "Nb -2.92 -0.38 2.32 0.00", "Nb -2.22 1.93 0.01 0.01", "Nb -0.08 -3.12 0.01 0.04", "Nb 1.52 -3.09 2.33 -0.01", "Nb -1.68 -3.06 2.32 -0.01", "Nb -0.10 3.98 0.01 0.02", "Nb 3.05 -2.91 0.01 -0.01", "Nb 4.28 -0.33 0.01 0.01", "Nb -3.20 -2.87 0.01 -0.01", "Nb 3.81 2.01 2.32 -0.02", "Nb 1.61 4.02 2.32 0.04", "Nb -1.80 4.05 2.32 0.04", "Nb -4.44 -0.28 0.00 0.01", "Nb -3.98 2.05 2.32 -0.02", "Nb 4.58 -2.74 2.33 0.00", "Nb 3.39 4.17 0.01 0.02"]}}, "run_times": ["PBEsol relaxations of a clean dipole's atoms and cell, in the DFT code (294 atoms): 97 s on one H100.", "PBEsol single point of a clean dipole, with a search for lower electronic states, in the DFT code, 9 runs (294 atoms): 89 to 107 s each on one H100.", "r²SCAN single point of a clean dipole, with a search for lower electronic states, in the DFT code, 9 runs (294 atoms): 160 to 180 s each on one H100.", "RPBE single point of a clean dipole, with a search for lower electronic states, in the DFT code, 9 runs (294 atoms): 97 to 106 s each on one H100.", "PBEsol relaxations of a clean dipole's atoms and cell, in the DFT code (294 atoms): 96 s on one H200."]}